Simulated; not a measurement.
{"formula": "La2Zn4InGa3", "space_group": "P-4m2", "property": "electric field gradients and quadrupole couplings", "method": {"name": "r²SCAN", "program": "dft", "known_error": "In our tests on 74 crystals, 83 quadrupole couplings of various elements lay typically 10% from the measured ones, and within 25% four times in five, though small ones can be far off."}, "notes": ["The gradients are for atoms at rest. Vzz is the tensor's principal value of largest size. A coupling is the size of eQVzz/h, for the isotope's tabulated quadrupole moment Q (Stone, IAEA, INDC(NDS)-0833, 2021). A site's number counts its element's sites in the structure's order.", "Spin–orbit coupling is left out, which can move the gradients at and beside In. In our tests it moved some heavy elements' by next to nothing, and Bi's in Bi₂Se₃ by over half."], "caution": "Some of these results are doubtful; see the notes after them.", "structure": {"cell": {"a": 4.328, "c": 10.815}, "sites": [["La", "2g", 0, 0.5, 0.2383], ["Zn", "1a", 0, 0, 0], ["Zn", "1b", 0.5, 0.5, 0], ["Zn", "2g", 0, 0.5, 0.6454], ["In", "1c", 0.5, 0.5, 0.5], ["Ga", "1d", 0, 0, 0.5], ["Ga", "2g", 0, 0.5, 0.8724]], "relaxed_in": "r²SCAN", "starting_structure": "a calculated one from the Alexandria database"}, "values": {"sites": {"La": {"Vzz_1e21_V_per_m2": 6.4, "asymmetry": 0.13, "isotope": "139La", "quadrupole_coupling_size_MHz": 31.9, "highest_NQR_line_MHz": 6.82}, "Zn1": {"Vzz_1e21_V_per_m2": -3.25, "asymmetry": 0.0, "isotope": "67Zn", "quadrupole_coupling_size_MHz": 9.58, "highest_NQR_line_MHz": 2.87}, "Zn2": {"Vzz_1e21_V_per_m2": -3.36, "asymmetry": 0.0, "isotope": "67Zn", "quadrupole_coupling_size_MHz": 9.9, "highest_NQR_line_MHz": 2.97}, "Zn3": {"Vzz_1e21_V_per_m2": 1.01, "asymmetry": 0.83, "isotope": "67Zn", "quadrupole_coupling_size_MHz": 2.97, "highest_NQR_line_MHz": 0.807}, "In": {"Vzz_1e21_V_per_m2": -13.2, "asymmetry": 0.0, "isotope": "115In", "quadrupole_coupling_size_MHz": 247, "highest_NQR_line_MHz": 41.2}, "Ga1": {"Vzz_1e21_V_per_m2": -6.45, "asymmetry": 0.0, "Vzz_axis": "along c", "isotope": "69Ga", "quadrupole_coupling_size_MHz": 26.7, "highest_NQR_line_MHz": 13.3}, "Ga2": {"Vzz_1e21_V_per_m2": 0.82, "asymmetry": 0.01, "Vzz_axis": "along c (towards a neighbouring Zn)", "isotope": "69Ga", "quadrupole_coupling_size_MHz": 3.4, "highest_NQR_line_MHz": 1.7}}}, "ground_state": {"method": "r²SCAN", "program": "dft", "energy_above_hull_meV_per_atom": 17, "magnetic_order": "none"}, "notes_on_the_results": {"notes": ["By Löwdin's projections, Ga1's p orbital along the axis of Vzz holds 1.05 electrons, and the two across it 0.79 each on average; Ga2's p orbital along the axis of Vzz holds 1.04 electrons, and the two across it 1.02 each on average. These counts move charge from anions to cations, so they compare only between sites with like neighbours, and to about 0.03 electron. In our tests such counts followed large changes of a gradient, but not always those of about 10%.", "At La, Zn1, Zn2, Zn3 and In, a coarser mesh of k-points may change the gradient by up to a quarter, or by 0.04 × 10²¹ V/m² where it is small.", "Where the asymmetry is near 1, Vzz's sign and axis say little."]}, "run_times": {"this_property": ["r²SCAN single point with electric field gradients, 2 runs (10 atoms): 19 s (968 k-points) and 29 s (1,960 k-points) on 16 vCPUs (AMD EPYC).", "r²SCAN single point (10 atoms, 432 k-points): 44 s on 4 vCPUs (AMD EPYC).", "Together these used 16 vCPU-minutes."]}}